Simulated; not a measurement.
{"formula": "Y4Al2O9", "space_group": "P2_1/c", "property": "lattice thermal conductivity", "of": {"temperature_K": 300}, "method": {"name": "the phonons' Boltzmann equation with three-phonon, four-phonon and isotope scattering, and wave-like tunnelling between branches, on forces from r²SCAN", "program": "The DFT code, phono3py 4.13 and FourPhonon 1.3, with our own scripts for the force constants", "known_error": "In our test of r²SCAN near 300 K on 44 crystals that are bonded in three dimensions, it lay typically 13% above single crystals' measured values and 50% above polycrystals', and one in ten was off by a factor of 2."}, "notes": ["The conductivity is a mean over directions, for the perfect lattice as it is at 0 K, whether or not that survives to this temperature.", "The force constants were fitted to the forces in 70 randomly displaced supercells, with Born charges found by perturbation theory with r²SCAN.", "The strongest bonds set the cubic forces' share, which says little of a loosely held atom.", "The carriers' medians are weighted by the heat that each mode carries, and that of the free path needn't be the product of the other two. These medians follow whichever modes still carry the heat, so more scattering can raise them.", "Branches are counted from the lowest at each wavevector.", "The phonons' mesh has 75 wavevectors, and a listed mode's share of the heat is that of all its equivalent wavevectors together. The modes nearest Γ also stand for the longer waves that the mesh misses, so their shares, and those of the lowest frequencies, depend on the mesh. The four-phonon rates are sampled at random, so the lifetime and share of a mode that is scattered mostly that way can be far off.", "Tunnelling between branches is in the conductivity, and is left out of the shares of the heat and of the medians.", "An element's sites are numbered in the order in which the structure lists them.", "Wavevectors q are in the reciprocal axes of the conventional cell.", "The remaining notes are on the crystal's structure and ground state.", "The gap in r²SCAN is typically 20 to 30% too narrow, by our tests."], "structure": {"cell": {"a": 7.373, "b": 10.47, "c": 11.136, "beta": 108.53}, "sites": [["Y", "4e", 0.0232, 0.0956, 0.3064], ["Y", "4e", 0.1624, 0.621, 0.5845], ["Y", "4e", 0.3394, 0.1272, 0.9382], ["Y", "4e", 0.476, 0.6098, 0.2146], ["Al", "4e", 0.217, 0.1798, 0.6277], ["Al", "4e", 0.3459, 0.6777, 0.886], ["O", "4e", 0.0738, 0.2349, 0.4807], ["O", "4e", 0.0777, 0.506, 0.3932], ["O", "4e", 0.2115, 0.0171, 0.653], ["O", "4e", 0.2107, 0.7366, 0.2526], ["O", "4e", 0.2309, 0.2387, 0.2687], ["O", "4e", 0.304, 0.5185, 0.8389], ["O", "4e", 0.3628, 0.731, 0.0378], ["O", "4e", 0.4334, 0.2391, 0.6163], ["O", "4e", 0.436, 0.5074, 0.608]], "relaxed_in": "r²SCAN", "starting_structure": "a measured one from the Crystallography Open Database"}, "values": {"conductivity_W_per_m_K": 2.2, "conductivity_by_axis_W_per_m_K": {"a": 2.3, "b": 2.5, "c": 1.8}, "isotopically_pure_conductivity_W_per_m_K": 2.2, "conductivity_in_100_nm_grains_W_per_m_K": 1.8, "conductivity_by_axis_within_one_100_nm_grain_W_per_m_K": {"a": 2.0, "b": 1.9, "c": 1.5}, "frequency_below_which_heat_is_carried_in_100_nm_grains_cm-1": {"50%": 67, "90%": 291}, "percent_of_heat_by_the_lowest_three_branches_in_100_nm_grains": 54, "lattice_thermal_diffusivity_mm2_per_s": 0.96, "isochoric_heat_capacity_MJ_per_m3_K": 2.29, "heat_carriers": {"median_free_path_nm": 29, "median_speed_km_per_s": 3.4, "median_lifetime_ps": 8.0, "percent_of_heat_capacity_that_carries_half_the_heat": 0.28}, "frequency_below_which_heat_is_carried_cm-1": {"50%": 48, "90%": 232}, "percent_of_heat_by_frequency_cm-1": {"0 to 50": 54, "50 to 100": 22, "100 to 150": 8, "150 to 200": 5, "200 to 250": 3, "250 to 300": 2, "300 to 350": 1, "350 to 400": 1, "over 400": 5}, "percent_of_heat_by_branch": {"1": 20, "2": 32, "3": 13, "4": 6, "5": 1, "6": 1, "7 to 180": 27}, "modes_that_carry_the_most_heat": [{"branch": 3, "at": "q = (0, 1/5, 0)", "equivalent_wavevectors": 2, "frequency_cm-1": 48, "speed_km_per_s": 7.3, "lifetime_ps": 18, "percent_of_heat": 10.3}, {"branch": 2, "at": "q = (0, 0, 1/3)", "equivalent_wavevectors": 2, "frequency_cm-1": 40, "speed_km_per_s": 3.5, "lifetime_ps": 26, "percent_of_heat": 6.8}, {"branch": 2, "at": "q = (0, 1/5, 1/3)", "equivalent_wavevectors": 4, "frequency_cm-1": 46, "speed_km_per_s": 3.4, "lifetime_ps": 14, "percent_of_heat": 5.3}, {"branch": 1, "at": "q = (1/5, 1/5, 0)", "equivalent_wavevectors": 4, "frequency_cm-1": 42, "speed_km_per_s": 3.5, "lifetime_ps": 14, "percent_of_heat": 5.2}, {"branch": 2, "at": "q = (0, 1/5, 0)", "equivalent_wavevectors": 2, "frequency_cm-1": 26, "speed_km_per_s": 4.0, "lifetime_ps": 29, "percent_of_heat": 4.9}, {"branch": 1, "at": "q = (0, 1/5, 0)", "equivalent_wavevectors": 2, "frequency_cm-1": 24, "speed_km_per_s": 3.7, "lifetime_ps": 33, "percent_of_heat": 4.9}, {"branch": 1, "at": "q = (1/5, 0, 0)", "equivalent_wavevectors": 2, "frequency_cm-1": 35, "speed_km_per_s": 3.6, "lifetime_ps": 17, "percent_of_heat": 4.1}, {"branch": 2, "at": "q = (1/5, 1/5, −1/3)", "equivalent_wavevectors": 4, "frequency_cm-1": 51, "speed_km_per_s": 3.4, "lifetime_ps": 10, "percent_of_heat": 3.9}], "heat_capacity_weighted_anharmonic_linewidth_percent_of_frequency": 3.1, "cubic_forces_at_classical_thermal_displacements_percent_of_harmonic": 14, "four_phonon_percent_of_heat_carrying_phonons_scattering": 20, "tunnelling_percent_of_conductivity": 34}, "ground_state": {"method": "r²SCAN", "program": "dft", "energy_above_hull_meV_per_atom": 20, "magnetic_order": "none"}, "notes_on_the_results": {"notes": ["The conductivity would be 29% higher without four-phonon scattering, and unchanged in the relaxation-time approximation.", "Our own correction for the longest sound waves, which phono3py's mesh samples poorly, gives 12% of the conductivity.", "The grains' walls are taken to scatter every phonon. The conductivity in grains includes 0.75 W/(m K) of tunnelling, which was calculated again with the walls' scattering added to the modes' widths. The values by axis within one grain include tunnelling.", "Tunnelling isn't calculated again for the mean values without four-phonon scattering and with one isotope of each element, but is held at 0.75 W/(m K).", "By the fitted force constants, the lowest optical mode at Γ is 75 cm⁻¹, with 67% of its kinetic energy on Y (33% on Y2 and 21% on Y1) and 30% on O (17% on O6); and the lowest mode of the waves that double the cell, at q = (0, 0, 1/2), is 54 cm⁻¹, with 62% of its kinetic energy on Y (17% on Y3 and 16% on Y1) and 28% on O. A mode can be low because its atoms are heavy, so these shares needn't show which atom is held most loosely.", "A separate calculation of its harmonic spectrum, by frozen waves, found no imaginary mode at its own wavevectors."]}, "run_times": {"this_property": ["Drawing of randomly displaced supercells: 11 s on 4 vCPUs (AMD EPYC).", "r²SCAN single point, 34 runs: from 38 s (180 atoms, 2 k-points) to 5.1 min (300 atoms, 1 k-point) on 4 vCPUs, summing to 62 min.", "r²SCAN single point, 37 runs: from 19 s (180 atoms, 2 k-points) to 1.9 min (300 atoms, 2 k-points) on 16 vCPUs, summing to 31 min.", "r²SCAN single point, 3 runs (300 atoms, 2 k-points): 3 to 4 s each on one H100 GPU, summing to 10 s.", "r²SCAN DFPT permittivity and Born charges with their ground state (60 atoms, 12 k-points, further k-points of its own for the field's response): 46 s on 16 vCPUs (AMD EPYC).", "phono3py and FourPhonon, phonon Boltzmann transport with three-phonon scattering and randomly sampled four-phonon processes, after a fit of force constants to given forces (60 atoms, 75 three-phonon q-points): 54 min on 32 vCPUs (AMD EPYC).", "Together these used 41 vCPU-hours and 10 s of an H100."]}}